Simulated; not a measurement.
{"formula": "Ca3V2O8", "space_group": "C2/m", "property": "vacancy", "of": {"defect": "Ca vacancy", "charge": 0}, "method": {"name": "r²SCAN supercell, relaxed in a fixed cell", "program": "dft", "known_error": "In 25 pure metals the vacancy's energy was 0.3 eV from the measured one on average and up to 1.1 eV off, and five vacancies other than O's in compounds with a gap were 0.2 to 1.1 eV too low; no alloy or metallic compound was checked, and of magnetic compounds only two oxides, whose O vacancies were 0.3 and 0.9 eV too high."}, "notes": ["Those differ slightly, which adds to the error of any difference between the runs, and can by itself fail a check.", "Only the neutral defect was calculated, though in a crystal with a gap a charged one may cost less.", "An element's sites are numbered in the order in which the structure lists them.", "The remaining notes are on the crystal's structure and ground state.", "In our tests on thirteen oxides of pentavalent V, the gap in r²SCAN was from 13% narrower than the measured one to 30% wider, and more often wider."], "structure": {"cell": {"a": 9.823, "b": 5.497, "c": 6.838, "beta": 114.38}, "sites": [["Ca", "2a", 0, 0, 0], ["Ca", "4i", 0.1762, 0, 0.585], ["V", "4i", 0.3943, 0, 0.2078], ["O", "4i", 0.2577, 0, 0.3055], ["O", "4i", 0.3177, 0, 0.9386], ["O", "8j", -0.0014, 0.2407, 0.2947]], "relaxed_in": "r²SCAN", "starting_structure": "a calculated one from the Materials Project"}, "values": {"formation_energy_with_its_atom_put_in_its_element_eV": null, "element_as": null, "change_of_net_moment_muB": null}, "ground_state": {"method": "r²SCAN", "program": "dft", "energy_above_hull_meV_per_atom": 0, "magnetic_order": "none"}, "notes_on_the_results": {"notes": ["Its energy isn't settled. Of the 35 atoms over 5.0 Å away, it moves 3 by more than the 0.5 Å that is allowed. The largest such move is O's 0.84 Å, so the supercell may be too small for it, or the crystal unstable. The crystal itself has a lower form, into which the defect lets it relax. With the atom put back, the supercell of 78 atoms relaxes to 7 meV per atom under the crystal, or 0.52 eV in all. There Ca has moved furthest, by 0.48 Å, and to within 0.1 Å the space group is C2/c. In a supercell of 78 atoms that repeats every 10.3 Å, the calculation gave 9.24 eV for the vacancy on Ca2, against fcc Ca (space group Fm-3m). The vacancy is set against the supercell relaxed without it, which lies 0.52 eV under the undistorted crystal. A lone vacancy's energy in this crystal may be very different, so nothing here counts as a value. A learned potential (PET-OMat) finds the crystal itself ready to distort, as DFT does, so DFT started from the undistorted crystal. There was no general search for other minima, and one may be lower. Four further starting structures for DFT, on one of the sites, had a new bond between two of the vacancy's anions. One of those gave the lowest form. Its lead over the other forms may include the crystal's own gain. Such a starting structure might lower another site too."]}, "run_times": {"this_property": ["The learned potential PET-OMat, relaxations of a supercell with a vacancy (77 atoms, 2 defect positions): 4.4 min on 16 vCPUs (AMD EPYC).", "r²SCAN relaxation in a fixed cell, 9 runs (8 k-points): from 62 s (77 atoms, 11 steps) to 3.4 min (77 atoms, spin-polarised, 14 steps) on 16 vCPUs (AMD EPYC), summing to 16 min.", "r²SCAN single point, 16 runs: from 39 s to 68 s (both of those: 77 atoms, 8 k-points, spin-polarised) on 16 vCPUs (AMD EPYC), summing to 14 min.", "r²SCAN single point, 2 runs (13 atoms): 9 s (48 k-points) and 14 s (108 k-points) on 4 vCPUs (AMD EPYC).", "r²SCAN single point, 2 runs (77 atoms, 8 k-points, spin-polarised): 2.0 to 2.7 min each on 16 vCPUs (AMD EPYC).", "Together these used 10 vCPU-hours.", "Its runs, timed or not, include those on the perfect crystal, but not any shared ones behind its element's energy."]}}